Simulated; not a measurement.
{"formula": "InSb", "space_group": "F-43m", "property": "the optical frequencies, with the atoms that move in each", "method": {"name": "lattice dynamics at Γ, starting from the crystal as relaxed in B3LYP", "program": "our DFT code", "run_in": "B3LYP", "as_run": ["Our DFT code calculated the vibrations at Γ from displacements in B3LYP, for the relaxed crystal. No second code here has checked a metal's vibrations in a hybrid."], "in_general": "The harmonic frequencies at the zone centre of the primitive cell are calculated in the ground state's own method and magnetic order, for a metal or an insulator. They leave out the longitudinal shift, anharmonicity and the rest of the zone, so they can't show that a crystal is stable. Against 15 or more crystals' measurements, r²SCAN's and HSE06's highest frequency was typically 2 or 3% off, more if soft. Our DFT code gives the force constants, or VASP the forces on displaced atoms, from which our own scripts take them. The scripts impose the crystal's symmetry and the acoustic sum rule, and find the modes."}, "notes": ["Our DFT code calculated the vibrations at Γ from displacements in B3LYP, for the relaxed crystal. No second code here has checked a metal's vibrations in a hybrid."], "values": {"lowest_optical_vibration_at_Γ_in_cm⁻¹": 166, "highest_vibration_at_Γ_without_the_longitudinal_shift_in_cm⁻¹": 166}, "structure": {"cell": {"a": 6.662}, "sites": [["In", "4a", 0, 0, 0], ["Sb", "4c", 0.25, 0.25, 0.25]], "relaxed_in": "B3LYP", "starting_structure": "a measured one from the Crystallography Open Database"}, "notes_on_the_results": {"notes": ["Optical vibrations at Γ in cm⁻¹: 166 (×3). Its kinetic energy is 51% In and 49% Sb.", "Each element's frequency in cm⁻¹, if one of its atoms moved in every primitive cell, all in step, with the other atoms held, as a root mean square over sites and directions: In 119 and Sb 116. The root mean square of all the frequencies at Γ, with the three acoustic ones as zero, is 117 cm⁻¹."]}, "run_times": {"this_calculation": ["Our DFT code, B3LYP finite-difference Γ-point phonons with their ground state (2 atoms, 14×14×14 k-mesh): 3.4 min on 32 vCPUs (AMD EPYC).", "Our DFT code, r²SCAN single point with band energies, 3 runs (2 atoms, 9×9×9 k-mesh): from 2 s (bands at 2 k-points) to 9 s (bands at 332 k-points) on 4 vCPUs (Intel Xeon), summing to 15 s.", "Together these used 1.8 vCPU-hours."]}}